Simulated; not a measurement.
{"formula": "Sr3Nb2O8", "space_group": "R-3m", "property": "Seebeck coefficient against doping and temperature", "of": {"carriers": "holes"}, "method": {"name": "Boltzmann equation at a constant relaxation time, on HSE06's bands with spin–orbit coupling, as our own script fitted them to its levels and r²SCAN's", "program": "The DFT code and BoltzTraP2 26.3.1", "known_error": "In our only tests with gaps over 1 eV in r²SCAN, on three oxides and TiCoSb, whose gaps reach 2.2 eV, it fell short of all 14 measured coefficients, typically by a third."}, "notes": ["BoltzTraP2 interpolated the bands from 123 k-points that symmetry leaves distinct, and misses further points near the edges by about 2 meV.", "Each mass is that of one parabolic band with as many holes and the same conductivity or Seebeck coefficient.", "The values without an axis are for grains of all orientations side by side.", "While one sign of carrier conducts, the coefficient depends on how the relaxation time changes with energy, and not on its length. The second set of values has scattering in proportion to the density of states, which in doped crystals missed measurements by more, nearly always falling short, and sometimes had the wrong sign.", "Doping only moves the Fermi level in the static crystal's bands, which is crude at 10²¹ per cm³. Phonon drag and polarons are left out, and whether the crystal can be so doped or so heated isn't calculated.", "The remaining notes are on the crystal's structure and ground state.", "In a wide-gap oxide of Ti, V, Nb, Ta, Mo or W, the gap in r²SCAN is typically 0 to 15% below the measured edge of absorption, by our tests."], "caution": "Some of these results are doubtful; see the notes after them.", "values": {"net_doping_per_cm3": [1e+18, 1e+19, 1e+20, 1e+21], "seebeck_coefficient_microvolt_per_K": {"300 K": [759, 561, 363, 169], "600 K": [821, 623, 425, 227], "900 K": [857, 658, 460, 262]}, "seebeck_coefficient_with_scattering_by_density_of_states_microvolt_per_K": {"300 K": [713, 515, 318, 132], "600 K": [790, 592, 394, 198], "900 K": [832, 634, 436, 239]}, "seebeck_coefficient_by_axis_microvolt_per_K": {"a": {"300 K": [761, 563, 365, 170], "600 K": [818, 620, 421, 223], "900 K": [852, 653, 455, 256]}, "c": {"300 K": [750, 552, 355, 166], "600 K": [833, 635, 437, 242], "900 K": [874, 675, 477, 280]}}, "conductivity_over_relaxation_time_1e18_per_ohm_m_s": {"300 K": [0.01, 0.1, 1.0, 9.4], "600 K": [0.0072, 0.072, 0.72, 6.7], "900 K": [0.0054, 0.054, 0.54, 5.2]}, "conductivity_over_relaxation_time_by_axis_1e18_per_ohm_m_s": {"a": {"300 K": [0.012, 0.12, 1.2, 11], "600 K": [0.0085, 0.085, 0.84, 7.9], "900 K": [0.0062, 0.062, 0.62, 5.9]}, "c": {"300 K": [0.0066, 0.066, 0.65, 5.8], "600 K": [0.0047, 0.047, 0.47, 4.4], "900 K": [0.0038, 0.038, 0.38, 3.7]}}, "fermi_level_below_the_valence_band_top_eV": {"300 K": [-0.17, -0.11, -0.05, 0.02], "600 K": [-0.4, -0.28, -0.16, -0.03], "900 K": [-0.64, -0.46, -0.28, -0.1]}, "conductivity_mass_in_electron_masses": {"300 K": [2.8, 2.8, 2.8, 3.0], "600 K": [3.9, 3.9, 3.9, 4.2], "900 K": [5.2, 5.2, 5.2, 5.5]}, "seebeck_mass_in_electron_masses": {"300 K": [7.8, 7.8, 7.8, 7.3], "600 K": [6.3, 6.3, 6.3, 6.1], "900 K": [5.6, 5.6, 5.5, 5.4]}, "highest_power_factor_over_relaxation_time_1e10_W_per_m_K2_s": {"300 K": 27, "600 K": 35, "900 K": 35}, "doping_at_that_power_factor_per_cm3": {"300 K": 9e+20, "600 K": 1e+21, "900 K": 1e+21}, "seebeck_coefficient_at_that_power_factor_microvolt_per_K": {"300 K": 178, "600 K": 227, "900 K": 262}, "gap_of_these_bands_eV": 5.82}, "structure": {"cell": {"a": 5.927, "c": 20.098}, "sites": [["Sr", "3a", 0, 0, 0], ["Sr", "6c", 0, 0, 0.1945], ["Nb", "6c", 0, 0, 0.404], ["O", "6c", 0, 0, 0.3131], ["O", "18h", 0.1629, 0.8371, 0.1008]], "relaxed_in": "r²SCAN", "starting_structure": "a calculated one from the Alexandria database"}, "ground_state": {"method": "r²SCAN", "program": "dft", "energy_above_hull_meV_per_atom": 62, "magnetic_order": "none"}, "notes_on_the_results": {"notes": ["The bands are r²SCAN's, corrected by a fit to HSE06's own levels at 35 k-points. Near the edges the fit misses a point that is left out of it by about 3 meV, on average.", "The bands have a gap of 5.82 eV, against a gap of 4.96 eV in r²SCAN with spin–orbit coupling.", "Within 0.3 eV of their top, the valence bands have maxima at a point near k = (0, 0.56, 0.44) (6 valleys), at Γ (one valley, 0.04 eV lower), at the zone-boundary point k = (0, 0, 1.5) (one valley, 0.08 eV lower), at the zone-boundary point k = (0, 0.5, 1) (3 valleys, 0.10 eV lower) and further off at other points. Here k is in the reciprocal axes of the conventional cell. Valleys with a barrier of under 15 meV between them count as one.", "The highest power factor is sought among the dopings of 10¹⁷ to 10²¹ per cm³ that give the coefficient the carriers' own sign, and leave the Fermi level within 0.5 eV of the gap. At 600 and 900 K it is still rising at one of those limits."]}, "run_times": {"this_property": ["r²SCAN+SOC single point with band energies, 5 runs (13 atoms, 4×4×4 k-mesh): from 8 s (bands at 28 k-points) to 25 s (bands at 107 k-points) on 16 vCPUs (AMD EPYC), summing to 60 s.", "Gaussian-process model of a hybrid's correction to the bands, 3 runs: 1 to 2 s each on 4 vCPUs (AMD EPYC), summing to 5 s.", "HSE06+SOC single point with band energies, 2 runs (13 atoms, 25 k-points, light settings): 80 s (bands at 12 k-points) and 2.0 min (bands at 18 k-points) on 16 vCPUs (AMD EPYC).", "BoltzTraP2, band interpolation and Boltzmann transport (13 atoms, 16 bands, 123 irreducible k-points): 6 s on 4 vCPUs (AMD EPYC).", "BoltzTraP2, band interpolation and search for valleys (13 atoms, 16 bands, 123 irreducible k-points): 3 s on 4 vCPUs (AMD EPYC).", "Together these used 71 vCPU-minutes."]}}